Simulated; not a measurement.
{"formula": "CsCdCrCl6", "space_group": "P312", "property": "orbital make-up of the electronic states", "method": {"name": "r²SCAN+U+rVV10 (U = 1 eV on Cr), with Löwdin's projections of the states", "program": "our DFT code", "known_error": "In our tests on eleven compounds of Cr to Ni, VASP's U, which acts on other orbitals than our DFT code's, gave the d states 1 to 9 points more of the valence edge, in one made the lowest empty state another band's, and moved the d states' centre up by up to 0.4 eV and the anion's p down by up to 0.6 in the five where those were compared, while another choice of orbitals often changes a share by 10 to 60% of itself."}, "notes": ["Our DFT code projects the states on free atoms' orbitals, made orthogonal by Löwdin's method, and our own script averages over energy, so counts and shares are approximate.", "A shell's centre is the mean energy of the middle 80% of its filled states, over all its element's atoms, and its marks are the means around their 10% and 90% points. Its count includes its share of the bonds, so a formally empty shell has one too.", "In our tests against measurement (in arXiv:1505.05245 and arXiv:2007.11150), r²SCAN put the d states of Zn and Cd 1.6 to 3.2 eV too high.", "Energies are from the valence-band top, and states are counted down to −17 eV. A shell may have gaps between its marks, so its centre is a mean and needn't be a level. Weight in a distant band can pull a mark far out, and the centre too.", "The U lowers the filled states of the shell that it acts on and raises the empty ones, so these figures depend on its size.", "The shares of the highest filled and the lowest empty state are means over any states that are degenerate with them. Those within 0.3 eV can differ, since a flatter band nearby can outweigh that state.", "The rest of the states lies in shells that aren't named, such as most elements' outer s, or in no orbital, as between the atoms. Most metals' empty p shells aren't projected on, so their neighbours' counts and shares take in part of that weight.", "The empty d shell of Cs isn't projected on, so the other atoms' shares take in part of that weight.", "These states are calculated without spin–orbit coupling, which would split Cs 5p.", "The remaining notes are on the crystal's structure and ground state.", "In our tests on five chlorides and bromides, the gap in r²SCAN with a U was up to 1.5 eV too narrow.", "r²SCAN+U+rVV10 can choose the wrong magnetic order, or give one to a crystal that really has none."], "values": {"filled_shells": {"Cs 5p": {"electrons_per_atom": 6.0, "centre_eV": -6.06, "lower_mark_eV": -6.2, "upper_mark_eV": -5.7}, "Cd 4d": {"electrons_per_atom": 10.0, "centre_eV": -6.4, "lower_mark_eV": -6.5, "upper_mark_eV": -5.7}, "Cr 3d": {"electrons_per_atom": 4.4, "centre_eV": -1.78, "lower_mark_eV": -4.4, "upper_mark_eV": -0.1}, "Cl 3p": {"electrons_per_atom": 5.6, "centre_eV": -1.48, "lower_mark_eV": -3.2, "upper_mark_eV": -0.2}}, "shares_within_0.3_eV_of_the_valence_band_top_percent": {"Cl 3p": 81, "Cr 3d": 15, "Cd 4d": 2, "the rest": 1}, "shares_within_0.3_eV_of_the_conduction_band_bottom_percent": {"Cr 3d": 61, "Cl 3p": 33, "the rest": 6}, "shares_of_the_highest_filled_state_percent": {"Cl 3p": 72, "Cr 3d": 25, "Cd 4d": 2, "the rest": 1}, "shares_of_the_lowest_empty_state_percent": {"Cr 3d": 62, "Cl 3p": 31, "the rest": 7}}, "structure": {"cell": {"a": 6.476, "c": 7.707}, "sites": [["Cs", "1a", 0, 0, 0], ["Cd", "1d", "1/3", "2/3", 0.5], ["Cr", "1f", "2/3", "1/3", 0.5], ["Cl", "6l", 0.3796, 0.0301, 0.3197]], "relaxed_in": "r²SCAN+U+rVV10 (U = 1 eV on Cr)", "starting_structure": "a calculated one from the Alexandria database"}, "ground_state": {"method": "r²SCAN+U+rVV10", "program": "our DFT code", "energy_above_hull_meV_per_atom": 47, "magnetic_order": "antiferromagnetic"}, "notes_on_the_results": {"notes": ["The highest energy at which Cs 5p holds most of the states is −5.99 eV, and the next band begins 2.10 eV above that."]}, "run_times": {"this_property": ["Our DFT code, r²SCAN+U+rVV10 single point with density of states (18 atoms, 5×5×5 k-mesh, 10×10×10 k-mesh for the density of states, spin-polarised): 8.4 min on 16 vCPUs (Intel Xeon)."]}}